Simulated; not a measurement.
{"formula": "MgPt2AuO6", "space_group": "Cmmm", "property": "optical response and colour of a metal", "method": {"name": "r²SCAN", "program": "dft", "known_error": "In our tests on 21 metals, its reflectance near 633 nm missed the measured one by 4 percentage points in the median, but by 19 to 28 in copper, TiN and AuAl₂, and in an earlier test by 38 in VN."}, "notes": ["The spectrum is that of independent particles, without local fields or spin–orbit coupling. The free electrons' damping isn't calculated, but taken as 0.1 eV. The transitions between bands are smeared by 0.1 eV, and their lifetimes, which would smooth peaks and dips, are left out.", "A reflectance is a flat surface's at normal incidence, and the colour is that of its mirror reflection in daylight. They and ε are means over polarisations. The film is free-standing and has that mean ε, and the sunlight is AM1.5G. The sphere is far smaller than the wavelength, and a value for a range is a mean over photon energy.", "The lowest plasmon is taken as the first energy at which ε₁ rises through zero with an ε₂ under 2, or under 5 if that zero is sharp. The strongest peak of energy loss can lie far higher."], "values": {"unscreened_plasma_energy_of_free_electrons_eV": 2.33, "least_unscreened_plasma_energy_over_polarisations_eV": 1.21, "polarisation_of_plasmon_and_onset": "along c", "lowest_plasmon_eV": 1.12, "interband_onset_eV": null, "width_of_clear_window_above_plasmon_eV": 1.12, "reflectance_percent": {"450 nm": 31, "550 nm": 27, "633 nm": 23, "650 nm": 22}, "permittivity_at_633_nm": {"ε1": 8.0, "ε2": 0.64}, "interband_ε2": {"0.5 eV": 5.6, "0.75 eV": 1.0, "1 eV": 0.6, "1.25 eV": 0.6, "1.5 eV": 0.68, "2 eV": 0.62, "3 eV": 5.9, "5 eV": 9.3}, "colour_CIELAB": {"L*": 58, "a*": -3, "b*": -6, "C*": 7}, "sunlight_absorbed_by_an_opaque_piece_percent": 73, "daylight_through_a_10_nm_film_percent": 71, "width_of_hyperbolic_range_eV": 0.3, "absorption_of_a_small_sphere_in_water_um2_per_um3": {"400 to 700 nm": 4.3, "700 to 1350 nm": 5.1}, "mean_interband_ε2_from_800_to_2500_nm": 1.3}, "structure": {"cell": {"a": 7.044, "b": 9.957, "c": 3.315}, "sites": [["Mg", "2a", 0, 0, 0], ["Pt", "4f", 0.25, 0.25, 0.5], ["Au", "2b", 0.5, 0, 0], ["O", "4j", 0, 0.1463, 0.5], ["O", "8p", 0.213, 0.3693, 0]], "relaxed_in": "r²SCAN", "starting_structure": "a calculated one, made by putting other elements into a structure from the Materials Project or the Crystallography Open Database and relaxing it with the learned potential PET-OMat"}, "ground_state": {"method": "r²SCAN", "program": "dft", "energy_above_hull_meV_per_atom": 63, "magnetic_order": "none"}, "notes_on_the_results": {"notes": ["The free electrons' plasma energy is 2.33 eV (1.2 along a, 2.2 along b and 3.2 along c). The plasmon is given for light polarised along c, where the crystal conducts best. With the transitions between bands, the lowest plasmon lies at 1.12 eV, where that polarisation's ε₁ rises through zero and ε₂, with the free electrons' part, is 0.94. By axis, the lowest plasmons are: none under 8 eV (a zero at 0.32 eV is too damped) along a, 0.96 eV along b and 1.12 eV along c.", "Up to 8 eV, the mean ε₂ of the transitions between bands has local peaks of 10 at 4.0 eV and 9.9 at 4.9 eV. For light polarised along c, the ε₂ of the transitions between bands is already over 1 at 0.3 eV, the lowest energy that is looked at, so no onset is given. But it falls under 1 higher up. Counting only energies below 5 eV, it stays there longest from 0.60 eV, and that stretch ends at 2.23 eV. It stays under 1 from the plasmon up to 2.23 eV, which is a clear window of 1.12 eV.", "At 633 nm, depending on the polarisation, it reflects 26% along a, 23% along b and 19% along c, a contrast of 7 points.", "Between 0.5 and 5 eV, a small sphere of it in water absorbs with its most prominent peak at 0.94 eV, where its cross-section for each volume is 29 μm² per μm³ and ε is −3.5 + 1.3i for the polarisation that absorbs most. By 5 eV that cross-section has risen further, to 45. The sphere's plasmon needs ε₁ near −3.5 and a small ε₂.", "From 0.75 eV to 1.05 eV the crystal is hyperbolic: ε₁ is negative for one polarisation and positive for another, and in both larger in size than ε₂. The loss matters least at 0.81 eV, where ε is 3.6 + 0.92i along a, −3.5 + 2.2i along b and −7.7 + 2.0i along c. Its lower end is set by the positive ε₁, and just beyond it ε is 1.7 + 1.8i along a. Its upper end is set by the negative ε₁, and just beyond it ε is −0.97 + 1.0i along c."]}, "run_times": {"this_property": ["r²SCAN single point with independent-particle optics (10 atoms, 528 k-points, 264-point k-mesh for the optics, 101 bands, k·p interpolation between the k-points): 52 s on 4 vCPUs (AMD EPYC)."]}}